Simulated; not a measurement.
{"formula": "Au4Si", "space_group": "Im-3m", "property": "electric field gradients and quadrupole couplings", "method": {"name": "r²SCAN", "program": "dft", "known_error": "These runs use's own PAW data, which differ from the ground state's."}, "notes": ["The gradients are for atoms at rest. Vzz is the tensor's principal value of largest size. A coupling is the size of eQVzz/h, for the isotope's tabulated quadrupole moment Q (Stone, IAEA, INDC(NDS)-0833, 2021).", "Spin–orbit coupling is left out, which can move the gradients at and beside Au. In our tests it moved some heavy elements' by next to nothing, and Bi's in Bi₂Se₃ by over half."], "caution": "The crystal's structure or ground state is in some doubt; see the notes after the results.", "values": {"sites": {"Au": {"Vzz_1e21_V_per_m2": -20.2, "asymmetry": 0.0, "Vzz_axis": "along ⟨111⟩ (towards a neighbouring Si)", "isotope": "197Au", "quadrupole_coupling_size_MHz": 268, "highest_NQR_line_MHz": 134}, "Si": {"Vzz_1e21_V_per_m2": 0.0}}}, "structure": {"cell": {"a": 5.784}, "sites": [["Au", "8c", 0.25, 0.25, 0.25], ["Si", "2a", 0, 0, 0]], "relaxed_in": "r²SCAN", "starting_structure": "a calculated one from the Open Quantum Materials Database"}, "ground_state": {"method": "r²SCAN", "program": "dft", "energy_above_hull_meV_per_atom": 23, "magnetic_order": "none"}, "notes_on_the_results": {"notes": ["Among the atoms of Au, Vzz lies along 4 different directions.", "By Löwdin's projections in the DFT code, Au's d orbitals hold 9.71 electrons, and dxy + dx²−y² − (dxz + dyz)/2 − dz² is +0.12, with z along the axis of Vzz. These counts move charge from anions to cations, so they compare only between sites with like neighbours, and to about 0.03 electron. A positive imbalance makes Vzz more positive, but uneven p orbitals, which aren't counted, often outweigh it.", "The gradient at Au is less sure than the known error says. Those of linear gold(I) were 11 to 38% too small, and those of square-planar gold(III) up to 1.9 mm/s off, most of all where the measured one is near zero.", "The remaining notes are on the crystal's structure and ground state.", "The crystal lies 23 meV per atom above another structure of this formula, one from OQMD in space group I-42m.", "The ground state's bands, in r²SCAN, touch or overlap only slightly, and that functional can close a real gap.", "Spin–orbit coupling takes the ground state's density of states at the Fermi level from 0.08 to 0.12 per eV per atom."]}, "run_times": {"this_property": ["r²SCAN single point with electric field gradients (5 atoms, 16×16×16 k-mesh): 21 s on 4 vCPUs (Intel Xeon).", "r²SCAN single point with electric field gradients on a coarser k-mesh as a check (5 atoms, 13×13×13 k-mesh): 12 s on 4 vCPUs (Intel Xeon).", "r²SCAN single point (5 atoms, 10×10×10 k-mesh): 4 s on 4 vCPUs (AMD EPYC).", "Together these used 2.5 vCPU-minutes."]}}